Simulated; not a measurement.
{"formula": "MoNi4", "space_group": "I4/m", "property": "surface energy and work function", "of": {"face": "(1 0 1)", "termination": "Ni, with Ni at 0.60 Å and Mo at 1.20 Å beneath it as cut"}, "method": {"name": "r²SCAN on a slab", "program": "dft", "known_error": "In our r²SCAN tests, work functions were 0.2 eV too low on average and up to 0.7 (37 faces of 16 crystals), and five elements' mean surface energies within 21% of measurement; compounds' are untested."}, "notes": ["The slab has no spin, so any moment that Ni would take up at the face is left out.", "The surface stress is rough: in our test on one face of a metal, it went from 0.8 to 1.9 N/m with the mesh and the thickness.", "The cut breaks 47.5 Ni–Ni (2.50 to 2.54 Å) and 21.1 Mo–Ni (2.52 Å) bonds per nm², for the two new faces together.", "The slab is bare and stoichiometric. A learned potential (PET-OMat) chose its cut and starting positions, from which r²SCAN relaxed it. A reconstruction may have been missed, and no other thickness was tried."], "structure": {"cell": {"a": 5.673, "c": 3.52}, "sites": [["Mo", "2a", 0, 0, 0], ["Ni", "8h", 0.1988, 0.4008, 0]], "relaxed_in": "r²SCAN", "starting_structure": "a measured one from the Crystallography Open Database", "slab": {"atoms": 25, "thickness_A": 15.0, "surface_cell": {"a": 4.38, "b": 4.38, "gamma": 80.7}}}, "values": {"surface_energy_J_per_m2": 2.98, "work_function_eV": 4.73, "tensile_surface_stress_averaged_over_directions_N_per_m": 2.1, "outer_atoms_move_out_from_slab_middle_A": {"Ni": -0.13}}, "ground_state": {"method": "r²SCAN", "program": "dft", "energy_above_hull_meV_per_atom": 6, "magnetic_order": "none"}, "run_times": {"this_property": ["The learned potential PET-OMat, first guess at the structure, which DFT may not use (5 atoms): 12 s on 4 vCPUs (AMD EPYC).", "The learned potential PET-OMat, screening and relaxations of candidate slabs, 3 runs (at most 112 atoms): from 24 s (1 face) to 1.9 min (15 faces) on 16 vCPUs (AMD EPYC), summing to 2.8 min.", "r²SCAN relaxation in a fixed cell, 3 runs (cell with vacuum, 4 steps): from 2.9 min (20 atoms, 121 k-points) to 5.9 min (30 atoms, 54 k-points) on 16 vCPUs (AMD EPYC), summing to 14 min.", "r²SCAN single point, 4 runs: from 21 s (5 atoms, 4,352 k-points) to 61 s (30 atoms, 117 k-points, cell with vacuum) on 16 vCPUs (AMD EPYC), summing to 3.0 min.", "r²SCAN single point, 2 runs (5 atoms): 59 s (3,718 k-points) and 64 s (3,744 k-points) on 4 vCPUs (AMD EPYC).", "Together these used 5.3 vCPU-hours.", "These runs were for 3 cuts of its faces together."]}}